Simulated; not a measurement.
{"formula": "HoI2Cl", "space_group": "C2/m", "property": "effective masses", "method": {"name": "r²SCAN+rVV10 without spin–orbit coupling or phonons, as the bare bands' conductivity masses, averaged over each edge's carriers at 300 K", "program": "Our DFT code and BoltzTraP2 26.3.1", "known_error": "We have no test with 4f electrons in the core, and in our tests against HSE06 with spin–orbit coupling, r²SCAN's mean masses were 8% off for the electrons of 12 semiconductors and 13% off for the holes of nine, which were mostly too light."}, "notes": ["The layers lie in the ab plane.", "A carrier's mass is the harmonic mean over directions.", "The distance to the next band is the least at one k-point, among the states within 0.1 eV of the edge.", "Spin–orbit coupling on its heavy atoms can change the masses markedly.", "Real 4f levels, which are left out, can lie within the gap, and then take the place of a band edge.", "Coordinates of k are in the reciprocal axes of the conventional cell.", "The remaining notes are on the crystal's structure and ground state.", "Ho is calculated as trivalent, with its 4f electrons held in the core, so their moment and levels are left out. Its PAW file is pslibrary's, regenerated with an added f projector that was set by agreement with VASP.", "The gap in r²SCAN+rVV10 is usually too narrow, but the 4f levels that are left out, above all Pr's and Tb's, can really lie inside a wide gap, and make the real one narrower still.", "With spin–orbit coupling a gap in r²SCAN+rVV10 is usually too narrow, so it needn't be nearer the real one than the gap without.", "The ground state's values with spin–orbit coupling are our DFT code's without it, plus the changes that VASP finds in r²SCAN, since our DFT code can't add it with our PAW files that hold 4f electrons in the core."], "caution": "The crystal's structure or ground state is in some doubt; see the notes after the results.", "values": {"electron_mass_mₑ": 1.4, "electron_masses_by_direction_mₑ": {"at 13° from a": 0.96, "along b": 1.4, "at 13° from the normal to the ab plane": 2.3}, "electron_mass_within_layers_mₑ": 1.2, "electron_density_of_states_mass_mₑ": 2.7, "effective_density_of_conduction_states_at_300_K_per_cm3": 1.1e+20, "conduction_bottom_at": "zone-boundary point k = (0.5, 0.5, −0.5)", "distance_to_the_next_conduction_band_eV": 0.05, "hole_mass_mₑ": 1.1, "hole_masses_by_direction_mₑ": {"at 4° from [101]": 0.59, "along b": 2.0, "at 5° from [10−1]": 2.0}, "hole_mass_within_layers_mₑ": 1.3, "hole_density_of_states_mass_mₑ": 1.2, "effective_density_of_valence_states_at_300_K_per_cm3": 3.3e+19, "valence_top_at": "zone-boundary point k = (0, 1, 0)", "distance_to_the_next_valence_band_eV": 0.39}, "structure": {"cell": {"a": 7.437, "b": 12.25, "c": 7.277, "beta": 108.54}, "sites": [["Ho", "4g", 0, 0.1607, 0], ["I", "8j", 0.249, 0.169, 0.7468], ["Cl", "4i", 0.1933, 0, 0.2116]], "relaxed_in": "r²SCAN+rVV10", "starting_structure": "a calculated one from the Open Quantum Materials Database"}, "ground_state": {"method": "r²SCAN+rVV10", "program": "our DFT code", "energy_above_hull_meV_per_atom": 20, "magnetic_order_without_4f_moments": "none"}, "notes_on_the_results": {"notes": ["The remaining notes are on the crystal's structure and ground state.", "The ground state's band edges weren't searched for again with spin–orbit coupling, so its gap with that may be too wide."]}, "run_times": {"this_property": ["Our DFT code, r²SCAN+rVV10 single point with band energies, 5 runs (8 atoms, 30 k-points): from 8 s (bands at 55 k-points) to 30 s (bands at 266 k-points) on 16 vCPUs, summing to 81 s.", "Our DFT code, r²SCAN+rVV10 single point with band energies (8 atoms, 30 k-points, bands at 16 k-points): 17 s on 4 vCPUs (Intel Xeon).", "BoltzTraP2, band interpolation and Boltzmann transport (8 atoms, 5 bands, 588 irreducible k-points): 19 s on 4 vCPUs (AMD EPYC).", "Together these used 24 vCPU-minutes."]}}